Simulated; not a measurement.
{"formula": "Ni15Zn4Al", "space_group": "P4/mmm", "property": "magnetocrystalline anisotropy and orbital moments", "method": {"name": "r²SCAN with spin–orbit coupling, in the projected form, by second variation, summed by tetrahedra, without the spins' canting", "program": "dft", "known_error": "On 20 ferromagnetic metals in our tests, given their measured structures and orders, it had the measured easy direction for 16 and the anisotropy constant within a factor of two for 10, but another order can reverse its sign. r²SCAN has no unique form for spins that can tilt. On 60 random magnets with small cells, in the DFT code but with smearing, older PAW data and coarser k-meshes, the spin–orbit part in its multicollinear form, which we trust less, differed from the projected form's by a median of 21%, and had the other sign for 6."}, "notes": ["The anisotropy is for 0 K, and includes the dipolar energy. We haven't tested the orbital moments against measurements.", "An element's sites are numbered as they come in the structure.", "The remaining notes are on the crystal's structure and ground state.", "r²SCAN can give a metal moments that are too large, or that the real one lacks, and can choose the wrong order."], "structure": {"cell": {"a": 3.531, "c": 17.659}, "sites": [["Ni", "1a", 0, 0, 0], ["Ni", "2e", 0, 0.5, 0.5], ["Ni", "2g", 0, 0, 0.1997], ["Ni", "2g", 0, 0, 0.4], ["Ni", "4i", 0, 0.5, 0.0995], ["Ni", "4i", 0, 0.5, 0.2999], ["Zn", "2h", 0.5, 0.5, 0.2001], ["Zn", "2h", 0.5, 0.5, 0.3999], ["Al", "1c", 0.5, 0.5, 0]], "relaxed_in": "r²SCAN", "starting_structure": "a calculated one from the Alexandria database"}, "values": {"anisotropy_constant_MJ_per_m3": -0.067, "anisotropy_energy_meV_per_magnetic_atom": -0.0062, "easy_plane_at_right_angles_to": "c", "direction_is_clear_of_the_k_point_error": true, "field_that_turns_it_out_of_the_plane_T": 0.47, "spin_magnetisation_T": 0.36, "orbital_moments_μB": {"spins along c": {"Ni1": 0.023, "Ni2": 0.033, "Ni3": 0.041, "Ni4": 0.043, "Ni5": 0.026, "Ni6": 0.033}, "spins along a": {"Ni1": 0.022, "Ni2": 0.038, "Ni3": 0.033, "Ni4": 0.031, "Ni5": 0.028, "Ni6": 0.038}}}, "ground_state": {"method": "r²SCAN", "program": "dft", "energy_above_hull_meV_per_atom": 18, "magnetic_order": "ferromagnetic"}, "notes_on_the_results": {"notes": ["Spin–orbit coupling is added to the collinear state by second variation. In r²SCAN the spin moments within atomic spheres are Ni1 0.42, Ni2 0.54, Ni3 0.53, Ni4 0.53, Ni5 0.45, Ni6 0.54, Al −0.03 μB.", "The spins lie in the plane at right angles to c. Along c they cost 0.0062 meV per magnetic atom more, so K = −0.067 MJ/m³, to within about 0.021 from the k-points and how they are summed.", "In meV per magnetic atom, the energy along a less that along c is made of −0.0053 from spin–orbit coupling in second variation with smearing, −0.0008 from removing the smearing and +0.0000 from the dipolar fields between the atoms (without a sample's shape). Half the change in each element's spin–orbit energy is Ni −0.0052, Zn +0.0001, Al +0.0000. That splits what two elements cause together equally between them, and would add up to the first part if second order were exact.", "Orbital moments are means over a site's atoms, projected on orthogonalised (Löwdin) atomic orbitals, in second variation, and positive where parallel to the atom's spin.", "As a magnet it has no easy axis, and so no magnetic hardness.", "The dipolar part is summed over the spin density of the run without spin–orbit coupling. It leaves out each atom's field on itself, taking an atom to be all the points that lie nearest to it.", "In its projected form, r²SCAN sees the spin density only along the direction that is being tested, so a tilt of the spins away from that direction has no exchange field. Symmetry lets the spins cant when they lie along some of these directions. The projected form leaves out the energy of that canting, which can exceed the whole anisotropy, and reverse its sign.", "The finest k-mesh has 2,904 points. The directions' energies are summed on it by tetrahedra, which have no smearing but converge more slowly with the k-mesh. The density, the spin and orbital moments and the elements' shares have a Gaussian smearing of 0.1 eV. The PAW data and the cutoff, of 528 eV, are the defaults of the DFT code."]}, "run_times": {"this_property": ["r²SCAN single point (20 atoms, 363 k-points, spin-polarised): 32 s on 8 vCPUs (Intel Xeon).", "NumPy and SciPy, dipolar sum over the spin density: 7 s on 8 vCPUs (Intel Xeon).", "r²SCAN single point with force-theorem magnetic anisotropy, continued from the converged state (20 atoms, 363 k-points, 2,904-point k-mesh for the non-self-consistent bands, spin-polarised): 19 min on 8 vCPUs (Intel Xeon).", "Together these used 2.6 vCPU-hours."]}}